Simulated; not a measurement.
{"formula": "SrPtCuSb2", "space_group": "P4/nmm", "property": "relaxed structure and formation energy", "method": {"name": "r²SCAN", "program": "our DFT code", "known_error": "On compounds other than oxides and halides in our tests, it missed measured formation enthalpies by 0.06 eV per atom and volumes by 1.6% on average. Its competing phases and elements may have used any of our builds. Put on one zero, their energies agreed within 0.13 meV per atom in nine of ten, but about one magnetic run in fifty ended in another state."}, "notes": ["A learned potential took the relaxation's first steps, and DFT finished it. No distortion of lower symmetry was looked for, except any that an order of spins or orbitals brings, so the crystal may be unstable against one.", "The values with spin–orbit coupling rest on a further run, with no atom moved. All the others leave it out. In our tests on six compounds, our DFT code and VASP differed by 0.01 eV per atom on average in the coupling's effect on the formation energy.", "The hull is built from a list of measured and predicted phases of these elements, in the same method. Most of those were relaxed by a learned potential and then loosely by DFT, which in a few left the potential's cell as it was.", "In our tests the cohesive energies of 22 transition metals missed by 0.4 eV per atom on average, and a compound carries its elements' errors in proportion.", "The states at the Fermi level are averaged over about 0.1 eV.", "A label such as Sb1 counts that element's sites, in the structure's order.", "The formation energy is relative to fcc Sr (ferromagnetic in r²SCAN, unlike the real metal; the moments lower that metal by about 8 meV per Sr atom), fcc Pt, fcc Cu and rhombohedral Sb.", "Our list of phases has no other structure of this formula, so none was compared."], "structure": {"origin_choice": 2, "cell": {"a": 4.611, "c": 10.845}, "sites": [["Sr", "2c", 0.25, 0.25, 0.242], ["Pt", "2c", 0.25, 0.25, 0.6273], ["Cu", "2a", 0.75, 0.25, 0], ["Sb", "2b", 0.75, 0.25, 0.5], ["Sb", "2c", 0.25, 0.25, 0.873]], "relaxed_in": "r²SCAN", "before_relaxation": {"source": "a calculated one from the Open Quantum Materials Database", "space_group": "P4/nmm", "origin_choice": 2, "cell": {"a": 4.628, "c": 10.994}, "sites": [["Sr", "2c", 0.25, 0.25, 0.2406], ["Pt", "2c", 0.25, 0.25, 0.631], ["Cu", "2a", 0.75, 0.25, 0], ["Sb", "2b", 0.75, 0.25, 0.5], ["Sb", "2c", 0.25, 0.25, 0.8737]]}}, "values": {"formation_energy_eV_per_atom": -0.701, "energy_above_hull_meV_per_atom": 36, "cohesive_energy_eV_per_atom": 3.99, "band_gap_eV": 0.0, "states_at_fermi_level_per_eV_per_atom": 0.28, "unenhanced_sommerfeld_coefficient_mJ_per_K2_per_mol_of_atoms": 0.65, "density_g_per_cm3": 8.5, "volume_Å3_per_atom": 23.05, "magnetic_order": "none", "formation_energy_with_spin_orbit_eV_per_atom": -0.687, "band_gap_with_spin_orbit_eV": 0.0, "states_at_fermi_level_with_spin_orbit_per_eV_per_atom": 0.26, "dimensions_of_bonding": 3, "is_polar": false, "nearest_neighbours_Å": {"Pt–Sb": 2.66, "Cu–Sb": 2.69, "Sr–Sb": 3.49}, "neighbours": {"Sr": "8 Sb (4 at 3.49 and 4 at 3.63 Å), 4 Cu at 3.49 Å and 4 Pt at 3.56 Å [1 more Sb at 4.00 Å]", "Pt": "5 Sb (1 at 2.66 and 4 at 2.69 Å) and 4 Sr at 3.56 Å", "Cu": "4 Sb at 2.69 Å, 4 Cu at 3.26 Å and 4 Sr at 3.49 Å", "Sb1": "4 Pt at 2.69 Å, 4 Sb at 3.26 Å and 4 Sr at 3.63 Å [distorted cuboctahedron]", "Sb2": "1 Pt at 2.66 Å, 4 Cu at 2.69 Å and 4 Sr at 3.49 Å [1 more Sr at 4.00 Å]"}, "lowest_mixture_of_other_formulas": [{"formula": "PtSb2", "space_group": "Pa-3", "share_of_atoms": 0.3, "formation_energy_eV_per_atom": -0.53, "structure_is_from": "the Materials Project"}, {"formula": "SrCuSb", "space_group": "P6_3/mmc", "share_of_atoms": 0.3, "formation_energy_eV_per_atom": -0.835, "structure_is_from": "the Materials Project"}, {"formula": "SrPtSb", "space_group": "I4_1md", "share_of_atoms": 0.3, "formation_energy_eV_per_atom": -1.09, "structure_is_from": "Alexandria"}, {"formula": "Cu", "share_of_atoms": 0.1}], "energy_above_that_mixture_meV_per_atom": 36}, "notes_on_the_results": {"notes": ["No lower state came from starting with parallel or opposed spins."]}, "run_times": {"relaxation_and_ground_state": ["The learned potential PET-MAD, first guess at the structure, which DFT may not use (10 atoms): 9 s on 4 vCPUs (Intel Xeon).", "Our DFT code, r²SCAN single point, 7 runs (10 atoms): from 11 s to 22 s (both of those: 144 k-points, spin-polarised, light settings) on 4 vCPUs (AMD EPYC), summing to 1.9 min.", "Our DFT code, r²SCAN single point, 4 runs (20 atoms, 72 k-points, spin-polarised, light settings): 14 to 24 s each on 16 vCPUs (AMD EPYC), summing to 72 s.", "Our DFT code, r²SCAN relaxation (10 atoms, 192 k-points, 6 steps): 12 s on 16 vCPUs (AMD EPYC).", "Our DFT code, r²SCAN single point with band energies (10 atoms, 196 k-points, bands at 111 k-points): 13 s on 16 vCPUs (AMD EPYC).", "Our DFT code, r²SCAN single point with density of states (10 atoms, 147 k-points, 1,176-point k-mesh for the density of states): 9 s on 16 vCPUs (AMD EPYC).", "Our DFT code, r²SCAN+SOC single point with density of states (10 atoms, 147 k-points, 1,176-point k-mesh for the density of states): 35 s on 16 vCPUs (AMD EPYC).", "Together these used 46 vCPU-minutes."]}}